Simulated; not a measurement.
{"formula": "TlZnMoF6", "space_group": "Imma", "property": "relaxed structure and formation energy", "method": {"name": "r²SCAN+U (U = 2.7 eV on Mo)", "program": "our DFT code", "known_error": "On oxides and halides with a U in our tests, it missed measured formation enthalpies by 0.03 eV per atom and volumes by 1% on average. Its competing phases and elements may have used any of our builds. Put on one zero, their energies agreed within 0.13 meV per atom in nine of ten, but about one magnetic run in fifty ended in another state."}, "notes": ["The values with spin–orbit coupling rest on a further run, with no atom moved and the spins started along c. All the others leave it out. In our tests on six compounds, our DFT code and VASP differed by 0.01 eV per atom on average in the coupling's effect on the formation energy.", "The hull is built from a list of measured and predicted phases of these elements, in the same method. Most of those were relaxed by a learned potential and then loosely by DFT, which in a few left the potential's cell as it was.", "The energies of the metals with a U, and of O₂, F₂ and Cl₂, each have a shift that is fitted to measured formation enthalpies.", "In our tests on fluorides of Cr and Co, the method favoured the metal's higher valence by about 0.2 eV per metal atom, which bears on the energy above the hull.", "A label such as F1 counts that element's sites, in the structure's order.", "The formation energy is relative to hcp Tl, hcp Zn, Mo's fitted energy and F₂'s fitted energy.", "Our list of phases has no other structure of this formula, so none was compared.", "The gap in r²SCAN+U may be too narrow, but a U on Mo or W can also open a gap in a crystal that is really a metal.", "r²SCAN+U can choose the wrong magnetic order, or give one to a crystal that really has none."], "structure": {"cell": {"a": 7.404, "b": 7.649, "c": 10.774}, "sites": [["Tl", "4e", 0, 0.25, 0.5434], ["Zn", "4c", 0.25, 0.25, 0.25], ["Mo", "4a", 0, 0, 0], ["F", "4e", 0, 0.25, 0.3058], ["F", "4e", 0, 0.25, 0.9245], ["F", "16j", 0.2112, 0.0651, 0.1153]], "relaxed_in": "r²SCAN+U (U = 2.7 eV on Mo)", "before_relaxation": {"source": "a calculated one from the Alexandria database", "space_group": "Imma", "cell": {"a": 7.552, "b": 7.831, "c": 10.961}, "sites": [["Tl", "4e", 0, 0.25, 0.5467], ["Zn", "4c", 0.25, 0.25, 0.25], ["Mo", "4a", 0, 0, 0], ["F", "4e", 0, 0.25, 0.3092], ["F", "4e", 0, 0.25, 0.9259], ["F", "16j", 0.2092, 0.0643, 0.1169]]}}, "values": {"formation_energy_eV_per_atom": -2.549, "energy_above_hull_meV_per_atom": 9, "band_gap_eV": 3.25, "gap_is_direct": false, "least_direct_gap_eV": 3.33, "density_g_per_cm3": 5.22, "volume_Å3_per_atom": 16.95, "magnetic_order": "antiferromagnetic", "kind_of_order_is_decided_in_this_method": true, "net_moment_μB_per_formula_unit": 0.0, "formation_energy_with_spin_orbit_eV_per_atom": -2.525, "band_gap_with_spin_orbit_eV": 2.93, "dimensions_of_bonding": 3, "is_polar": false, "nearest_neighbours_Å": {"Zn–F": 1.95, "Mo–F": 2.06, "Tl–F": 2.56}, "neighbours": {"Tl": "1 F at 2.56 Å [4 more F at 3.08 Å]", "Zn": "6 F (2 at 1.95 and 4 at 2.05 Å) [ZnF₆ octahedron, angles 85 to 95°]", "Mo": "6 F (4 at 2.06 and 2 at 2.08 Å) [MoF₆ octahedron, angles 81 to 99°]", "F1": "2 Zn at 1.95 Å (144° apart) and 1 Tl at 2.56 Å", "F2": "2 Mo at 2.08 Å (134° apart)", "F3": "1 Zn at 2.05 Å and 1 Mo at 2.06 Å (Zn–F–Mo 135°)"}, "shortest_distances_of_other_pairs_Å": {"Tl–Zn": 3.66, "Zn–Zn": 3.7, "Zn–Mo": 3.79, "Mo–Mo": 3.82, "Tl–Tl": 3.94}, "lowest_mixture_of_other_formulas": [{"formula": "Tl2MoF5", "space_group": "C2/c", "share_of_atoms": 0.444, "formation_energy_eV_per_atom": -2.404, "structure_is_from": "Alexandria"}, {"formula": "ZnF2", "space_group": "P4_2/mnm", "share_of_atoms": 0.333, "formation_energy_eV_per_atom": -2.605, "structure_is_from": "the Materials Project"}, {"formula": "MoF3", "space_group": "R-3c", "share_of_atoms": 0.222, "formation_energy_eV_per_atom": -2.795, "structure_is_from": "the Materials Project"}], "energy_above_that_mixture_meV_per_atom": 9}, "notes_on_the_results": {"notes": ["DFT reaches this structure both by itself and after a learned potential has taken the relaxation's first steps. No distortion of lower symmetry was looked for, except any that an order of spins or orbitals brings, so the crystal may be unstable against one.", "The lowest orders that were compared lie within 1 meV per magnetic atom of each other, so in this method the crystal would order only below about 10 K, if at all, unless other pairs of spins couple more strongly.", "Through its 6 F, Zn shares corners with 2 Zn (Zn–F–Zn 144°) and 4 Mo. Through its 6 F, Mo shares corners with 4 Zn and 2 Mo (Mo–F–Mo 134°). That count leaves out Tl.", "Occupations of the d shells' natural orbitals, out of 1 for each spin, with U = 2.7 eV on Mo: Mo, majority 0.98 × 3, 0.23, 0.22 and minority 0.20, 0.19, 0.09 × 2, 0.08.", "The band gap is indirect, from the zone-boundary point k = (0, 0.5, 0.5) to the zone-boundary point k = (0, 0, 1). The least direct gap lies at the zone-boundary point k = (0, 0, 1). Here k is in the reciprocal axes of the conventional cell."]}, "run_times": {"relaxation_and_ground_state": ["The learned potential PET-MAD, first guess at the structure, which DFT may not use (18 atoms): 12 s on 4 vCPUs (AMD EPYC).", "Our DFT code, r²SCAN+U single point, 8 runs (18 atoms): from 9 s (3×3×3 k-mesh, light settings) to 23 s (4×4×4 k-mesh, spin-polarised, light settings) on 4 vCPUs, summing to 2.1 min.", "Our DFT code, r²SCAN+U single point, 6 runs (36 atoms, spin-polarised, light settings): from 11 s to 29 s (both of those: 24 k-points) on 16 vCPUs (Intel Xeon), summing to 1.9 min.", "Our DFT code, r²SCAN+U relaxation, 4 runs (18 atoms, spin-polarised): from 7 s (3×3×3 k-mesh, 5 steps) to 27 s (5×5×5 k-mesh, 4 steps) on 16 vCPUs, summing to 61 s.", "Our DFT code, r²SCAN+U single point with band energies, 4 runs (18 atoms, spin-polarised): from 6 s (3×3×3 k-mesh, bands at 13 k-points) to 29 s (5×5×5 k-mesh, bands at 80 k-points) on 16 vCPUs (Intel Xeon), summing to 75 s.", "Our DFT code, r²SCAN+U+SOC single point with band energies, 2 runs (18 atoms, 3×3×3 k-mesh): 23 s (bands at 13 k-points) and 25 s (with a search for the band edges over many further k-points) on 16 vCPUs (Intel Xeon).", "Together these used 89 vCPU-minutes."]}}